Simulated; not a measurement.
{"formula": "NbOIBrCl", "space_group": "C2", "property": "Bader charges", "method": {"name": "r²SCAN+rVV10, with Bader's analysis of the density", "program": "our DFT code", "known_error": "In our tests on over 100 crystals, our DFT code's and VASP's mean charges of an element differed by 0.01 e in the median, and by about 0.3 e at most, in perchlorates, where our DFT code's match a calculation with all the electrons."}, "notes": ["A Bader charge is not an oxidation state: in a salt it's usually smaller, and in an alloy it also counts how the atoms share the space.", "Our own script averages the atoms' charges, and gives any maximum of the density on a bond between two like atoms of a non-metal or metalloid to those atoms.", "The values leave out spin–orbit coupling.", "The remaining notes are on the crystal's structure and ground state.", "The gap of a halide in r²SCAN+rVV10 is typically 25 to 35% too narrow, by our tests.", "With spin–orbit coupling a gap in r²SCAN+rVV10 is usually too narrow, so it needn't be nearer the real one than the gap without."], "structure": {"cell": {"a": 14.048, "b": 3.879, "c": 11.758, "beta": 121.7}, "sites": [["Nb", "4c", 0.1232, 0, 0.1873], ["O", "4c", 0.115, 0.5366, 0.173], ["I", "4c", 0.1579, 0.5421, 0.7101], ["Br", "4c", 0.1157, 0.0436, 0.3896], ["Cl", "4c", 0.0902, 0.0492, 0.953]], "relaxed_in": "r²SCAN+rVV10", "starting_structure": "a calculated one from the Open Quantum Materials Database"}, "values": {"mean_charges_e": {"Nb": 2.41, "O": -1.08, "I": -0.29, "Br": -0.43, "Cl": -0.61}, "mean_basin_volumes_Å3": {"Nb": 11.3, "O": 14.7, "I": 45.1, "Br": 35.3, "Cl": 29.3}}, "ground_state": {"method": "r²SCAN+rVV10", "program": "our DFT code", "energy_above_hull_meV_per_atom": 3, "magnetic_order": "none"}, "run_times": {"this_property": ["Our DFT code, r²SCAN+rVV10 single point with Bader charges (10 atoms, 144 k-points): 26 s on 16 vCPUs (Intel Xeon)."]}}